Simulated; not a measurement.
{"formula": "ScRu", "space_group": "Pm-3m", "property": "relaxed structure and ground state", "method": {"name": "SCAN", "program": "VASP 6.6.1", "in_general": "The crystal is relaxed with density functional theory in VASP, a plane-wave PAW code, using SCAN, a meta-GGA functional, with spin. DFT starts from a learned potential's guess (PET-MAD or PET-OMat) where that lies near the starting structure, and from the starting structure too where the guess goes far. A few collinear magnetic orders are tried wherever a moment survives, and the relaxation keeps the starting symmetry unless such an order lowers it. All this is at 0 K, for perfectly ordered crystals, without zero-point energy, spin–orbit coupling, a Hubbard U or long-range dispersion forces. VASP gives the energies, forces and stresses, and our own optimiser moves the atoms and the cell, with the stress corrected for the finite cutoff."}, "values": {"volume_Å3_per_atom": 16.18, "density_g_per_cm3": 7.5, "formation_energy_eV_per_atom": -0.613, "band_gap_eV": 0.0, "magnetic_order": "none"}, "structure": {"cell": {"a": 3.186}, "sites": [["Sc", "1a", 0, 0, 0], ["Ru", "1b", 0.5, 0.5, 0.5]], "relaxed_in": "SCAN", "starting_structure": "a measured one from the Crystallography Open Database", "before_relaxation": {"space_group": "Pm-3m", "cell": {"a": 3.203}, "sites": [["Sc", "1a", 0, 0, 0], ["Ru", "1b", 0.5, 0.5, 0.5]]}}, "measured": ["Measured at an unlisted temperature: a = 3.203 Å (Transactions of the Metallurgical Society of AIME 224, 1082, 1962; COD 1523180). The relaxed volume is 1.6% smaller."], "notes_on_the_results": {"notes": ["Relaxed ScRu: space group Pm-3m, 2 atoms in the primitive cell, 16.18 Å³ per atom, 7.50 g/cm³", "Neighbours: Sc has 8 Ru at 2.76 Å and 6 Sc at 3.19 Å. Ru has 8 Sc at 2.76 Å and 6 Ru at 3.19 Å.", "Formation energy: −0.613 eV per atom, from hcp Sc (space group P6_3/mmc, ferromagnetic in SCAN, unlike the real metal) and hcp Ru (space group P6_3/mmc).", "Magnetism: no moments. No lower state came from starting with parallel or opposed spins.", "Band gap (SCAN): none, so it is a metal. The density of states at the Fermi level, averaged over about 0.1 eV, is 0.78 per eV per atom."]}, "run_times": {"this_calculation": ["VASP, SCAN single point, 9 runs (light settings): from 25 s (2 atoms, 1,458 k-points) to 4.5 min (4 atoms, 686 k-points, spin-polarised) on 4 vCPUs, summing to 14 min.", "The learned potential PET-OMat, finite-difference Hessian to precondition DFT's relaxation, 2 runs (2 atoms): 9 to 11 s each on 4 vCPUs.", "VASP, SCAN relaxation, 2 runs (2 atoms, 3 steps): 93 s (1,458 k-points) and 98 s (3,456 k-points) on 4 vCPUs.", "VASP, SCAN single point with band energies (2 atoms, 1,372 k-points, bands at 140 k-points): 68 s on 4 vCPUs (AMD EPYC).", "Together these used 74 vCPU-minutes."]}}